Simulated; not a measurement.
{"formula": "Sr4Pt2Al3", "space_group": "C2/m", "property": "relaxed structure and formation energy", "method": {"name": "r²SCAN", "program": "our DFT code", "known_error": "On alloys and other crystals with few anions or none in our tests, it missed measured formation enthalpies by 0.05 eV per atom and volumes by 1.5% on average. Its competing phases and elements may have used any of our builds. Put on one zero, their energies agreed within 0.13 meV per atom in nine of ten, but about one magnetic run in fifty ended in another state."}, "notes": ["A learned potential took the relaxation's first steps, and DFT finished it. No distortion of lower symmetry was looked for, except any that an order of spins or orbitals brings, so the crystal may be unstable against one.", "The values with spin–orbit coupling rest on a further run, with no atom moved. All the others leave it out. In our tests on six compounds, our DFT code and VASP differed by 0.01 eV per atom on average in the coupling's effect on the formation energy.", "The hull is built from a list of measured and predicted phases of these elements, in the same method. Most of those were relaxed by a learned potential and then loosely by DFT, which in a few left the potential's cell as it was.", "In our tests the cohesive energies of 22 transition metals missed by 0.4 eV per atom on average, and a compound carries its elements' errors in proportion.", "The states at the Fermi level are averaged over about 0.1 eV.", "A label such as Sr1 counts that element's sites, in the structure's order.", "The formation energy is relative to fcc Sr (ferromagnetic in r²SCAN, unlike the real metal; the moments lower that metal by about 8 meV per Sr atom), fcc Pt and fcc Al.", "Our list of phases has no other structure of this formula, so none was compared."], "values": {"formation_energy_eV_per_atom": -0.638, "energy_above_hull_meV_per_atom": 87, "cohesive_energy_eV_per_atom": 3.9, "band_gap_eV": 0.0, "states_at_fermi_level_per_eV_per_atom": 0.41, "unenhanced_sommerfeld_coefficient_mJ_per_K2_per_mol_of_atoms": 0.97, "density_g_per_cm3": 5.44, "volume_Å3_per_atom": 27.86, "magnetic_order": "none", "formation_energy_with_spin_orbit_eV_per_atom": -0.627, "band_gap_with_spin_orbit_eV": 0.0, "states_at_fermi_level_with_spin_orbit_per_eV_per_atom": 0.41, "dimensions_of_bonding": 3, "is_polar": false, "nearest_neighbours_Å": {"Pt–Al": 2.53, "Sr–Pt": 3.14}, "neighbours": {"Sr1": "3 Pt (2 at 3.28 and 1 at 3.53 Å), 4 Al (1 at 3.35, 2 at 3.48 and 1 at 3.72 Å) and 7 Sr at 3.74 to 4.11 Å", "Sr2": "2 Pt at 3.14 and 3.37 Å, 6 Al (2 at 3.47, 2 at 3.48 and 2 at 3.49 Å) and 4 Sr (1 at 3.64, 1 at 3.76 and 2 at 3.93 Å)", "Pt": "4 Al (2 at 2.53 and 2 at 2.62 Å), 5 Sr at 3.14 to 3.53 Å and 1 Pt at 3.24 Å", "Al1": "4 Pt at 2.62 Å, 2 Al at 2.78 Å and 6 Sr (4 at 3.49 and 2 at 3.72 Å)", "Al2": "2 Pt at 2.53 Å, 1 Al at 2.78 Å and 7 Sr (1 at 3.35, 2 at 3.47 and 4 at 3.48 Å)"}, "lowest_mixture_of_other_formulas": [{"formula": "SrPtAl2", "space_group": "Cmcm", "share_of_atoms": 0.667, "formation_energy_eV_per_atom": -0.888, "structure_is_by_analogy": true}, {"formula": "Sr6Pt", "space_group": "Pnma", "share_of_atoms": 0.194, "formation_energy_eV_per_atom": -0.349, "structure_is_from": "Alexandria"}, {"formula": "Sr4Pt", "space_group": "Cmce", "share_of_atoms": 0.139, "formation_energy_eV_per_atom": -0.469, "structure_is_from": "Alexandria"}], "energy_above_that_mixture_meV_per_atom": 87}, "structure": {"cell": {"a": 16.842, "b": 4.109, "c": 7.629, "beta": 108.25}, "sites": [["Sr", "4i", 0.232, 0, 0.1892], ["Sr", "4i", 0.4203, 0, 0.6149], ["Pt", "4i", 0.4137, 0, 0.0513], ["Al", "2a", 0, 0, 0], ["Al", "4i", 0.0956, 0, 0.7616]], "relaxed_in": "r²SCAN", "before_relaxation": {"source": "a calculated one from the Alexandria database", "space_group": "C2/m", "cell": {"a": 16.869, "b": 4.138, "c": 7.619, "beta": 108.1}, "sites": [["Sr", "4i", 0.2318, 0, 0.1895], ["Sr", "4i", 0.4207, 0, 0.6173], ["Pt", "4i", 0.4131, 0, 0.0521], ["Al", "2a", 0, 0, 0], ["Al", "4i", 0.0967, 0, 0.7587]]}}, "notes_on_the_results": {"notes": ["No moments survive from a start with parallel spins."]}, "run_times": {"relaxation_and_ground_state": ["The learned potential PET-MAD, first guess at the structure, which DFT may not use (9 atoms): 13 s on 4 vCPUs (AMD EPYC).", "Our DFT code, r²SCAN single point, 2 runs (9 atoms): 20 s (135 k-points, light settings) and 41 s (36 k-points, spin-polarised) on 4 vCPUs (Intel Xeon).", "Our DFT code, r²SCAN single point, 2 runs (9 atoms): 6 s (135 k-points, spin-polarised, light settings) and 8 s (405 k-points) on 16 vCPUs (AMD EPYC).", "Our DFT code, r²SCAN relaxation, 2 runs (9 atoms): 21 s (160 k-points, 7 steps) and 21 s (405 k-points, 5 steps) on 16 vCPUs (Intel Xeon).", "Our DFT code, r²SCAN single point with band energies (9 atoms, 200 k-points, bands at 282 k-points): 8 s on 16 vCPUs (AMD EPYC).", "Our DFT code, r²SCAN single point with density of states (9 atoms, 80 k-points, 640-point k-mesh for the density of states): 6 s on 16 vCPUs (AMD EPYC).", "Our DFT code, r²SCAN+SOC single point with density of states (9 atoms, 80 k-points, 640-point k-mesh for the density of states): 23 s on 16 vCPUs (AMD EPYC).", "Together these used 30 vCPU-minutes."]}}